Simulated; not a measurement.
{"material": "amorphous SiO₂/largely crystalline HfO₂ with an oxide layer of 50% Li and 50% Lu", "family": "dipole layers between amorphous silica and largely crystalline hafnia", "design": {"dopant": "Li", "codopant": "Lu", "share": 50}, "added_cations_1e14_per_cm2": {"Li": 3.63, "Lu": 3.63}, "method": "Learned potentials made this structure. NEP89 quenched the two films, and PET-MAD relaxed them, and then, with every mass set to 25 u, melted the middle of the stack at 5000 K, held it at 3200 K for 4.5 ps, cooled it to 1400 K in 9 ps and then to 100 K, and relaxed it. r²SCAN at 500 eV (PAW, Γ point, dipole correction) then relaxed it for up to 12 steps, towards 0.12 eV/Å. Atoms tagged 0 stayed where the potentials put them, and those tagged 2 moved as one body. The undoped stacks' and crystalline oxides' values were calculated beforehand in the DFT code, with the same PAW files. A threshold shift is the vacuum step of a blank, which is the same stack with a layer of HfO₂, less this stack's.", "check_against_measurements": "This method missed its check: for six elements, differences between mean shifts were 0.32 V off, where 0.25 was allowed and predicting no change gives 0.44. That supports a large change's direction, and not its size. The other quantities are unchecked. No measured shift was compared for Li. No measured shift was compared for Lu.", "limits": "There is no silicon channel, gate metal or fixed charge, and the layer was put at the interface by hand. The potentials have no explicit long-range electrostatics. PET-MAD's energies favour large dipoles more than r²SCAN's do, so it probably exaggerates differences between layers. The slab's free faces can set its gap. The melt's height is fixed by an assumed volume for each oxide, which the added thickness mostly repeats.", "note": "This is one small glass. Its step scatters from glass to glass by 0.6 to 1.2 V, depending on the layer, so only the mean of many is a prediction. A state's shares are as the DFT code divides it among the atoms, and another division would give other shares.", "zero_of_the_shifts": "The blank only adds HfO₂ to HfO₂, which should shift nothing, yet its vacuum step lies 0.26 ± 0.05 V from that of the stack with no layer, for an unknown cause. So the zero of these shifts is unsure by about that much, and those from the blank were mostly more negative than the measured ones.", "threshold_shift_of_all_cells_V": {"mean": -0.632, "standard_error": 0.084, "cells": 128, "mean_from_the_stack_with_no_layer": -0.367}, "r2SCAN": {"vacuum_step_hafnia_less_silica_eV": -1.796, "slab_gap_eV": 3.885, "highest_filled_state_shares": {"O": 0.94, "Si": 0.01, "Hf": 0.03, "Lu": 0.01, "Li": 0.01}, "lowest_empty_state_shares": {"O": 0.4, "Si": 0.0, "Hf": 0.6, "Lu": 0.0, "Li": 0.0}, "threshold_shift_V": -0.033, "largest_force_left_eV_per_angstrom": 0.153, "dopants": {"Li": {"effective_coordination_number": 2.86, "oxygen_bond_angstrom": 1.957, "share_of_its_oxygens_on_Si": 0.8, "share_of_its_oxygens_on_Hf": 0.4}, "Lu": {"effective_coordination_number": 4.87, "oxygen_bond_angstrom": 2.182, "share_of_its_oxygens_on_Si": 0.6, "share_of_its_oxygens_on_Hf": 0.4}}, "Si_O_Si_bridges": 40, "oxygens_on_one_Si": 16, "O_O_bonds": 0}, "structure_from_the_learned_potentials": {"cell_angstrom": [10.5, 10.5, 28.0], "elements": "O O Si O O Si O O O O Si Si O Si O O Si Si Si O Si O O O Si Si O O O O Si Si O O O O Si O O O O O Si O Si Si O Si O O O O Si O O O O O O O O Si O Si Si Si O O Si O O O O O Hf O O O O O O Hf Hf Hf Hf O Hf Hf O O O O O O O Hf O Hf O O O O O O Hf O Hf Hf O O Hf O Hf O O O O O Hf Hf Hf O O Hf O O O Hf O O O Hf Hf O O Hf O O O O Hf Hf O O Lu Li Li Li O O Lu Li Lu O O O O O Lu O", "tags": "1001110011011110011100101001010001101000000101000011000101100111111101012112212121111221111122222121122112221122212211111111222211122122121122221111111111111111", "positions_angstrom": [[7.092, 2.892, 16.143], [4.109, 6.675, 7.266], [1.584, 4.051, 7.789], [4.578, 9.298, 12.697], [7.934, 6.571, 10.253], [2.678, 3.556, 10.364], [2.352, 7.379, 5.512], [8.678, 5.124, 7.406], [3.115, 2.066, 9.893], [8.95, 3.563, 9.506], [1.629, 8.667, 6.233], [8.19, 1.8, 15.612], [9.847, 7.426, 13.022], [1.992, 8.435, 9.451], [4.759, 1.48, 12.476], [1.655, 8.47, 7.859], [7.398, 9.168, 8.322], [3.882, 6.204, 10.86], [8.057, 0.142, 11.162], [3.932, 3.846, 13.531], [3.836, 0.393, 6.091], [2.869, 3.189, 7.321], [3.867, 4.662, 10.342], [0.127, 3.354, 7.625], [2.582, 4.653, 13.049], [7.943, 5.652, 6.042], [7.91, 9.407, 5.222], [0.682, 8.091, 10.254], [6.96, 10.434, 7.402], [3.164, 7.348, 9.956], [5.672, 6.67, 7.685], [6.789, 10.482, 5.781], [5.194, 10.15, 5.541], [2.512, 9.98, 9.673], [3.18, 6.138, 12.387], [5.534, 3.272, 6.447], [9.122, 7.625, 14.486], [0.074, 8.82, 5.745], [6.182, 8.06, 8.381], [6.534, 6.389, 6.354], [7.602, 4.289, 5.169], [2.514, 9.981, 5.839], [3.943, 3.288, 6.091], [4.884, 0.165, 10.196], [9.007, 8.393, 5.948], [5.093, 0.045, 11.789], [3.984, 0.674, 7.696], [2.973, 6.073, 6.26], [8.116, 2.613, 7.072], [3.692, 1.853, 5.337], [9.207, 3.703, 12.251], [1.604, 4.214, 9.382], [9.042, 3.619, 7.92], [3.614, 4.779, 5.437], [7.008, 1.477, 5.136], [5.464, 6.476, 11.053], [8.846, 6.849, 5.395], [2.037, 3.66, 11.846], [7.64, 0.792, 14.538], [8.65, 8.45, 7.546], [5.913, 5.393, 8.653], [3.592, 0.622, 9.292], [7.976, 1.707, 10.91], [8.319, 3.336, 10.996], [3.995, 2.239, 13.704], [6.634, 5.644, 10.184], [9.772, 8.973, 15.159], [6.902, 4.197, 10.896], [7.038, 2.917, 5.906], [7.891, 9.659, 9.793], [1.665, 5.462, 7.011], [6.698, 10.266, 12.04], [0.351, 5.974, 22.857], [6.219, 7.895, 17.185], [2.972, 4.231, 18.7], [7.991, 7.715, 20.848], [5.271, 0.72, 21.043], [0.616, 0.462, 18.472], [8.036, 2.463, 22.803], [3.521, 9.473, 19.121], [0.346, 2.474, 22.862], [2.65, 0.164, 15.25], [2.49, 7.495, 18.745], [10.124, 9.55, 17.129], [5.098, 6.19, 16.981], [0.344, 9.476, 22.864], [6.744, 4.214, 22.43], [7.641, 7.723, 18.711], [7.513, 7.86, 14.221], [3.586, 0.652, 17.135], [0.896, 0.511, 16.091], [6.638, 2.57, 18.706], [7.991, 4.212, 20.845], [8.036, 9.46, 22.809], [5.27, 4.219, 21.04], [1.493, 7.725, 22.434], [0.021, 0.722, 21.046], [2.489, 0.898, 18.787], [2.741, 7.731, 20.848], [9.195, 2.316, 19.177], [8.979, 9.539, 19.09], [7.991, 0.711, 20.85], [5.27, 7.723, 21.042], [6.189, 0.504, 17.186], [5.338, 2.346, 16.99], [0.019, 7.724, 21.048], [4.155, 2.47, 21.329], [6.742, 7.715, 22.433], [6.394, 9.455, 19.118], [4.599, 9.436, 15.383], [1.491, 0.724, 22.438], [8.04, 5.959, 22.803], [9.407, 2.469, 21.332], [3.916, 2.416, 19.214], [5.594, 2.468, 22.857], [2.787, 9.476, 22.808], [4.335, 4.203, 17.174], [1.712, 2.786, 17.984], [8.014, 4.149, 18.718], [4.946, 9.431, 17.528], [10.395, 2.216, 17.347], [9.574, 4.114, 17.451], [1.467, 4.985, 14.087], [7.568, 0.659, 18.795], [2.742, 4.222, 20.844], [2.792, 5.974, 22.798], [2.789, 2.478, 22.806], [9.409, 5.968, 21.331], [9.638, 2.481, 15.375], [3.668, 7.662, 17.17], [0.95, 8.182, 17.718], [9.405, 9.471, 21.335], [6.74, 0.714, 22.435], [4.018, 6.01, 19.184], [5.598, 5.968, 22.854], [4.159, 5.971, 21.326], [9.06, 6.031, 19.221], [0.021, 4.219, 21.046], [1.605, 5.683, 18.297], [8.728, 0.842, 17.008], [1.496, 4.222, 22.432], [4.154, 9.472, 21.333], [5.594, 9.468, 22.861], [2.742, 0.728, 20.851], [10.214, 6.159, 17.226], [10.264, 5.529, 13.571], [0.247, 9.313, 13.491], [6.624, 6.186, 14.132], [9.445, 6.222, 15.232], [2.529, 1.541, 13.843], [3.686, 7.819, 14.011], [10.25, 2.932, 13.569], [6.46, 9.663, 14.242], [4.702, 1.869, 15.11], [2.058, 9.038, 14.34], [4.998, 6.387, 15.041], [8.889, 7.864, 17.249], [6.771, 5.631, 18.093], [9.337, 7.917, 11.051], [9.279, 9.941, 11.89]]}, "structure_after_r2SCAN": {"cell_angstrom": [10.5, 10.5, 28.0], "elements": "O O Si O O Si O O O O Si Si O Si O O Si Si Si O Si O O O Si Si O O O O Si Si O O O O Si O O O O O Si O Si Si O Si O O O O Si O O O O O O O O Si O Si Si Si O O Si O O O O O Hf O O O O O O Hf Hf Hf Hf O Hf Hf O O O O O O O Hf O Hf O O O O O O Hf O Hf Hf O O Hf O Hf O O O O O Hf Hf Hf O O Hf O O O Hf O O O Hf Hf O O Hf O O O O Hf Hf O O Lu Li Li Li O O Lu Li Lu O O O O O Lu O", "tags": "1001110011011110011100101001010001101000000101000011000101100111111101012112212121111221111122222121122112221122212211111111222211122122121122221111111111111111", "positions_angstrom": [[6.445, 2.492, 16.23], [4.109, 6.675, 7.266], [1.584, 4.051, 7.789], [4.289, 9.096, 12.588], [7.991, 6.493, 10.12], [2.658, 3.573, 10.333], [2.352, 7.379, 5.512], [8.678, 5.124, 7.406], [3.048, 2.068, 9.877], [8.893, 3.435, 9.496], [1.629, 8.667, 6.233], [7.44, 1.38, 15.545], [9.583, 7.19, 12.841], [2.021, 8.425, 9.439], [4.445, 1.286, 12.478], [1.655, 8.47, 7.859], [7.398, 9.168, 8.322], [3.951, 6.184, 10.724], [7.867, 0.049, 11.232], [3.74, 3.66, 13.562], [3.836, 0.393, 6.091], [2.869, 3.189, 7.321], [3.892, 4.63, 10.23], [0.127, 3.354, 7.625], [2.612, 4.699, 12.983], [7.943, 5.652, 6.042], [7.91, 9.407, 5.222], [0.762, 8.021, 10.299], [6.96, 10.434, 7.402], [3.252, 7.362, 9.86], [5.672, 6.67, 7.685], [6.789, 10.482, 5.781], [5.194, 10.15, 5.541], [2.453, 9.993, 9.656], [3.28, 6.072, 12.223], [5.534, 3.272, 6.447], [8.742, 7.249, 14.243], [0.074, 8.82, 5.745], [6.182, 8.06, 8.381], [6.534, 6.389, 6.354], [7.602, 4.289, 5.169], [2.514, 9.981, 5.839], [3.943, 3.288, 6.091], [4.815, 0.133, 10.172], [9.007, 8.393, 5.948], [4.883, -0.12, 11.77], [3.984, 0.674, 7.696], [2.973, 6.073, 6.26], [8.116, 2.613, 7.072], [3.692, 1.853, 5.337], [9.173, 3.619, 12.225], [1.579, 4.251, 9.373], [9.042, 3.619, 7.92], [3.614, 4.779, 5.437], [7.008, 1.477, 5.136], [5.529, 6.424, 11.033], [8.846, 6.849, 5.395], [1.987, 3.754, 11.803], [6.803, 0.413, 14.491], [8.65, 8.45, 7.546], [5.913, 5.393, 8.653], [3.544, 0.625, 9.276], [7.834, 1.637, 11.033], [8.259, 3.248, 10.985], [3.572, 2.038, 13.63], [6.68, 5.603, 10.138], [9.215, 8.638, 15.007], [6.888, 4.171, 10.894], [7.038, 2.917, 5.906], [7.867, 9.64, 9.8], [1.665, 5.462, 7.011], [6.489, 10.077, 12.008], [-0.406, 5.515, 22.667], [5.579, 7.485, 16.946], [2.29, 3.827, 18.502], [7.234, 7.256, 20.658], [4.514, 0.261, 20.854], [-0.097, 0.007, 18.296], [7.278, 2.005, 22.613], [2.822, 9.003, 18.92], [-0.411, 2.015, 22.672], [2.117, 0.045, 15.051], [1.856, 7.051, 18.526], [9.472, 9.11, 16.974], [4.513, 5.765, 16.61], [-0.413, 9.018, 22.674], [5.986, 3.756, 22.24], [6.954, 7.252, 18.501], [7.14, 7.388, 13.932], [2.958, 0.253, 17.021], [0.35, 0.298, 15.929], [5.921, 2.098, 18.678], [7.234, 3.754, 20.655], [7.278, 9.002, 22.619], [4.513, 3.761, 20.85], [0.736, 7.266, 22.244], [-0.736, 0.263, 20.856], [1.768, 0.458, 18.597], [1.984, 7.272, 20.658], [8.484, 1.872, 18.981], [8.288, 9.069, 18.926], [7.234, 0.253, 20.66], [4.513, 7.264, 20.852], [5.506, 0.082, 17.081], [4.597, 1.907, 17.042], [-0.738, 7.266, 20.858], [3.398, 2.012, 21.139], [5.985, 7.257, 22.243], [5.707, 8.964, 18.943], [3.959, 9.078, 15.256], [0.734, 0.266, 22.248], [7.283, 5.5, 22.613], [8.649, 2.01, 21.142], [3.242, 1.983, 19.0], [4.837, 2.009, 22.667], [2.03, 9.017, 22.618], [3.656, 3.82, 16.988], [1.007, 2.351, 17.883], [7.305, 3.677, 18.47], [4.28, 8.99, 17.346], [9.721, 1.781, 17.166], [8.92, 3.686, 17.266], [1.653, 5.471, 13.983], [6.885, 0.188, 18.629], [1.985, 3.764, 20.654], [2.035, 5.516, 22.608], [2.032, 2.019, 22.616], [8.651, 5.51, 21.141], [8.884, 2.032, 15.213], [3.033, 7.154, 16.923], [0.314, 7.751, 17.513], [8.647, 9.013, 21.145], [5.983, 0.256, 22.245], [3.296, 5.569, 19.048], [4.841, 5.51, 22.664], [3.402, 5.513, 21.136], [8.326, 5.568, 19.032], [-0.737, 3.761, 20.856], [0.926, 5.25, 18.1], [8.058, 0.37, 16.85], [0.739, 3.764, 22.242], [3.397, 9.013, 21.143], [4.836, 9.009, 22.671], [1.984, 0.27, 20.661], [9.565, 5.728, 17.064], [10.122, 5.252, 13.277], [-0.29, 9.27, 13.474], [5.974, 5.984, 13.423], [9.187, 5.885, 14.996], [2.044, 1.468, 13.628], [2.943, 7.525, 13.946], [9.586, 2.386, 13.504], [5.911, 9.1, 14.168], [4.02, 1.532, 15.101], [1.501, 9.0, 14.068], [4.565, 6.15, 14.728], [8.23, 7.44, 17.052], [6.096, 5.193, 17.835], [9.318, 7.911, 10.915], [9.109, 9.878, 11.961]]}, "run_times": ["melt and quench of 2 cells with the learned potential PET-MAD, 64 runs (160 atoms): 1,886 to 5,383 s each on 4 vCPUs (AMD EPYC, Intel Xeon).", "r²SCAN relaxation, 128 runs (160 atoms): 102 to 1,441 s each on 16 vCPUs (AMD EPYC, Intel Xeon).", "HSE06 single point, 4 runs (160 atoms): 375 to 519 s each on 16 vCPUs (AMD EPYC)."]}